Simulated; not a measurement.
{"fragment": "CH3O", "formula": "CH3O", "face": "NiAl(110)", "about": "Part of a network of reactions for the thermal atomic layer deposition of NiAl on itself. The slab was cut from the crystal at rev-vdW-DF2's lattice (a = 2.881 Å), and is 6.2 Å thick, with its lowest 50% of atoms held and Al and Ni outermost. In rev-vdW-DF2 it had the lowest surface energy of 8 endings of 5 low-index faces that aren't polar, each in its smallest cell, at chemical potentials midway between those of the film's equilibria with its two neighbouring solids. In rev-vdW-DF2's tests of this slab with Cl, CO and an adatom, a finer k-mesh than the energies' moved an energy of adsorption by up to 0.02 eV (1.2%), a wider cell (where the site was the same) by 0.01 eV (1.1%), and more held layers by 0.04 eV (2.9%), where the percentages are of those energies' mean size.", "method": "Plane-wave PAW DFT. rev-vdW-DF2 made the structures and vibrations, from starts that learned potentials proposed, and r²SCAN+rVV10, optB88-vdW and RPBE are single points on those structures. optB88-vdW is close kin to rev-vdW-DF2, so their agreement shows little, and RPBE has no dispersion, so it binds large fragments too weakly. A star marks what is adsorbed. Each fragment is alone in its cell on a clean face, where a film that grows is crowded and rough. Energies are electronic, with no zero-point energy unless they say so. The slab is Al32Ni32, with its lowest 32 atoms held, in a cell of 0.94 nm² by 22.5 Å, with a dipole correction. Its k-mesh is 2×2 shifted for structures and 3×3 for energies, which are extrapolated from a Gaussian smearing of 0.2 eV. Each energy had a search for lower electronic states. rev-vdW-DF2's also tested for a magnet, and the other methods have spin only where it found one. Free molecules and solids were relaxed in rev-vdW-DF2 too, in cells and meshes of their own, and each method has one cutoff for them and the slab. Atoms count as bonded within 1.22 times the sum of their covalent radii plus 0.1 Å, and hollows of different stacking aren't told apart. Wavenumbers are with the slab held still, so by the reduced mass the stretch of a bond to one of its atoms is too low, by up to about half where that atom is much the lighter.", "search": "The learned potential PET-MAD relaxed 40 starts, which were made by docking it at random sites. It then tried 16 changes to the lowest. Another learned potential relaxed 96 more starts. DFT relaxed 4 of the proposed structures.", "known_errors": ["Against 9 binding energies of H, O and small molecules on Ru, Rh and Ir, derived from measurements, the mean absolute error was 0.33 eV (29% of the mean size) in rev-vdW-DF2, 0.49 (43%) in r²SCAN+rVV10, 0.33 (29%) in optB88-vdW and 0.29 (25%) in RPBE. In rev-vdW-DF2, all of them were too strong. RPBE's error is mostly that of NH₃ and two alkanes, which it binds too weakly or not at all. In rev-vdW-DF2, 7 differences between them of over 0.2 eV (0.61 on average) were 25% off, and 100% had the right sign. So rev-vdW-DF2 missed our pass mark (0.2 eV and 25%, with differences under 50% off and 85% right in sign). Trends between faces are barely tested. No measured case had a halogen, a precursor or a large ligand, or was on Mo or a compound.", "A random 75 early fragments were searched again, about three times as hard and from another seed. In rev-vdW-DF2 that found a state over 0.1 eV lower (3% of a mean formation energy) in 6 of them, by at most 0.8 eV. The larger ones among them had had about 50 to 65 starts on PET-MAD, where later ones have 112."], "first_starts_that_became_something_else_on_PET-MAD": {"HCHO* + H*": 1}, "formation_energy_eV": {"reaction": "CH4(g) + H2O(g) → CH3O* + 1.5 H2(g)", "rev-vdW-DF2": 0.21, "r²SCAN+rVV10": 0.23, "optB88-vdW": 0.08, "RPBE": 0.98, "range": "0.90 eV, 240% of their mean size (0.15 eV without RPBE)", "signs": "agree"}, "in_rev-vdW-DF2": {"bonded": "O to 2 Al and 1 Ni", "bonds_to_the_slab_Å": {"O5–Al(s)": [1.95, 1.96], "O5–Ni(s)": [2.18]}, "own_bonds_Å": {"C1–H2": 1.1, "C1–H3": 1.1, "C1–H4": 1.1, "C1–O5": 1.45}, "bader_charge_e": -0.87, "bader_charges_e": {"C1": 0.44, "H2": 0.03, "H3": 0.03, "H4": 0.03, "O5": -1.4}, "work_function_eV": {"clean": 4.89, "with_it": 4.26}, "d_band_centre_of_the_bonded_atoms_when_clean_eV": -1.53, "largest_move_of_a_slab_atom_Å": 0.13, "wavenumbers_cm-1": "78 107 143 202 287 323 952 1124 1142 1405 1436 1438 2940 3021 3027", "poses_and_their_eV_above_it_on_the_structures_mesh": [["O to 2 Al and 1 Ni", 0.0], ["O to 1 Al", 0.27]], "structure_Å": "C1 0.00 0.00 2.66; H2 -0.79 0.55 3.19; H3 0.98 0.41 2.93; H4 -0.04 -1.07 2.92; O5 -0.19 0.14 1.23; Al(s) -1.45 -0.75 0.03; Al(s) 0.22 1.63 0.03; Ni(s) 1.17 -0.82 -0.18"}, "run_times": ["a search for a fragment's poses with the learned potential PET-MAD (69 atoms): 92 s on 16 vCPUs (AMD EPYC).", "relaxations with a learned potential, and not DFT (69 atoms): 19 s on one shared H100.", "rev-vdW-DF2 relaxation of a slab, 5 runs (64 to 69 atoms): 23 to 92 s each on 16 vCPUs (AMD EPYC).", "rev-vdW-DF2 single point on a slab, with a search for lower electronic states, 3 runs (64 to 69 atoms): 11 to 149 s each on 16 vCPUs (AMD EPYC).", "r²SCAN+rVV10 single point on a slab, with a search for lower electronic states, 2 runs (64 to 69 atoms): 71 to 78 s each on 16 vCPUs (AMD EPYC).", "optB88-vdW single point on a slab, with a search for lower electronic states, 2 runs (64 to 69 atoms): 18 to 31 s each on 16 vCPUs (AMD EPYC).", "RPBE single point on a slab, with a search for lower electronic states, 2 runs (64 to 69 atoms): 17 to 28 s each on 16 vCPUs (AMD EPYC).", "rev-vdW-DF2 force constants of an adsorbate by finite differences in the DFT code (69 atoms): 295 s on 16 vCPUs (AMD EPYC)."]}